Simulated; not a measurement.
{"formula": "Tl3Sc3USe8", "space_group": "R-3m", "property": "band gap", "method": {"name": "HSE06, without phonons or spin–orbit coupling", "program": "dft", "known_error": "We have no test on such magnets, and in our tests on four magnetic dioxides of actinides HSE06 missed the measured gap by 0.3 eV on average."}, "notes": ["Whether the gap is direct is judged in the zone of the magnetic cell, which is twice as large as the crystal's primitive cell and folds its bands.", "Spin–orbit coupling, which is left out, splits a partly filled f shell, and may change this gap markedly.", "The remaining notes are on the crystal's structure and ground state.", "A partly filled 5f shell has several states in r²SCAN, and a calculation can end in one that is up to 0.1 eV per atom above the lowest, with another gap and another ranking of the magnetic orders.", "The ground state's moments on uranium are the spins alone, without the orbital moments that spin–orbit coupling brings. The real moments on uranium, and their order, may be quite different, or they may vanish.", "r²SCAN puts the filled 5f levels of uranium too high and the empty ones too low, so the real gap may be much wider than r²SCAN's.", "r²SCAN+rVV10 can choose the wrong magnetic order, or give one to a crystal that really has none."], "caution": "The crystal's structure or ground state is in some doubt; see the notes after the results.", "values": {"band_gap_eV": 1.37, "gap_type": "indirect", "least_direct_gap_eV": 1.62, "band_gap_with_spin_orbit_eV": null}, "structure": {"cell": {"a": 7.925, "c": 22.997}, "sites": [["Tl", "9d", 0.5, 0, 0.5], ["Sc", "9e", 0.5, 0, 0], ["U", "3a", 0, 0, 0], ["Se", "6c", 0, 0, 0.2684], ["Se", "18h", 0.1603, 0.8397, 0.5997]], "relaxed_in": "r²SCAN+rVV10", "starting_structure": "a calculated one from the Alexandria database"}, "ground_state": {"method": "r²SCAN+rVV10", "program": "dft", "energy_above_hull_meV_per_atom": 15, "band_gap_eV": 0.69, "band_gap_with_spin_orbit_eV": 0.62, "magnetic_order": "antiferromagnetic", "kind_of_order_is_decided_in_this_method": false}, "notes_on_the_results": {"notes": ["HSE06 with spin–orbit coupling isn't set up here for magnets. The change that the coupling makes in r²SCAN+rVV10 would leave a gap of 1.30 eV, but what it does to this partly filled shell there needn't hold in HSE06.", "The remaining notes are on the crystal's structure and ground state.", "The magnetic order is undecided, since the states that were compared may fill their orbitals differently.", "A distortion to a lower symmetry strains the crystal by up to 0.3%, which is averaged out in the structure that is given.", "The ground state's band edges weren't searched for again with spin–orbit coupling, so its gap with that may be too wide."]}, "run_times": {"this_property": ["HSE06 single point with band energies, with its SCF unconverged, 2 runs (30 atoms, 12 k-points, bands at 6 k-points, spin-polarised): 10 to 13 min each on 32 vCPUs (Intel Xeon).", "PBEsol+U single point, 2 runs (30 atoms, 4 k-points, spin-polarised): 53 s to 21 min each on 4 vCPUs (Intel Xeon).", "PBEsol+U search for the lowest filling of the orbitals (30 atoms, 4 k-points, spin-polarised, light settings): 12 min on 4 vCPUs (Intel Xeon).", "HSE06 single point with band energies (30 atoms, 12 k-points, bands at 6 k-points, spin-polarised): 2.3 h on 32 vCPUs (Intel Xeon).", "Together these used 89 vCPU-hours."]}}